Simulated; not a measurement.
{"formula": "Mg2Ni", "space_group": "I4/mcm", "property": "electric field gradients and quadrupole couplings", "method": {"name": "r²SCAN", "program": "our DFT code", "known_error": "In our tests on 74 crystals, 83 quadrupole couplings of various elements lay typically 10% from the measured ones, and within 25% four times in five, though small ones can be far off."}, "notes": ["The gradients are for atoms at rest. Vzz is the tensor's principal value of largest size. A coupling is the size of eQVzz/h, for the isotope's tabulated quadrupole moment Q (Stone, IAEA, INDC(NDS)-0833, 2021).", "The gradient at Ni is less sure than the known error says. In our repeats of gradients over 0.3 × 10²¹ V/m² that passed our other checks, our DFT code's and VASP's sizes differed by over a quarter at 17 of 48 sites of Ni and 12 of 44 of Ir, against 4% of all others."], "caution": "Some of these results are doubtful; see the notes after them.", "structure": {"cell": {"a": 6.174, "c": 5.288}, "sites": [["Mg", "8h", 0.1763, 0.6763, 0], ["Ni", "4a", 0, 0, 0.25]], "relaxed_in": "r²SCAN", "starting_structure": "a calculated one from the Alexandria database"}, "values": {"sites": {"Mg": {"Vzz_1e21_V_per_m2": -2.03, "asymmetry": 0.65, "Vzz_axis": "at right angles to c", "isotope": "25Mg", "quadrupole_coupling_size_MHz": 9.78, "highest_NQR_line_MHz": 2.74}, "Ni": {"Vzz_1e21_V_per_m2": -5.28, "asymmetry": 0.0, "isotope": "61Ni", "quadrupole_coupling_size_MHz": 20.7, "highest_NQR_line_MHz": 10.3}}}, "ground_state": {"method": "r²SCAN", "program": "our DFT code", "energy_above_hull_meV_per_atom": 0, "magnetic_order": "none"}, "notes_on_the_results": {"notes": ["At Ni, a coarser mesh of k-points may change the gradient by up to a quarter, or by 0.04 × 10²¹ V/m² where it is small."]}, "run_times": {"this_property": ["Our DFT code, r²SCAN single point with electric field gradients (6 atoms, 16×16×16 k-mesh): 9 s on 16 vCPUs (AMD EPYC).", "Our DFT code, r²SCAN single point with electric field gradients (6 atoms, 1,944 k-points): 17 s on 4 vCPUs (AMD EPYC).", "Together these used 3.5 vCPU-minutes."]}}